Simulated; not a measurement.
{"formula": "BaMg2Sb2", "space_group": "P-3m1", "property": "point defect", "of": {"defect": "La on Ba's site"}, "method": {"name": "HSE06 supercell at one k-point, with the atoms held where r²SCAN+rVV10 left them after a search in PBEsol, and corrected for its size", "program": "VASP 6.6.1, with our DFT code for the band gap and the permittivities, and pydefect 0.10.1 for the correction"}, "notes": ["Charges from +1 to −1 were calculated, in a supercell of 50 atoms whose images lie 11.6 Å apart. There, at one mean-value k-point, away from Γ, VASP relaxed ten defect structures with PBEsol, and then, with r²SCAN+rVV10, the best at each charge that the defect held. A relaxation stops, often at its first step in the second functional, once it is predicted to gain under 4 meV more in the first or 8 meV in the second, and that gain is counted. One that runs out of steps may have up to 50 meV left. The size correction (after Kumagai and Oba) uses a static permittivity of 13.7 to 15.5 by axis.", "Only the nearest neighbours are listed, so longer bonds may be left out.", "The remaining notes are on the crystal's structure and ground state.", "Without spin–orbit coupling, a narrow gap in r²SCAN+rVV10 of a compound of Sb, Te, Hg or Tl can be too wide as well as too narrow.", "With spin–orbit coupling a gap in r²SCAN+rVV10 is usually too narrow, so it needn't be nearer the real one than the gap without."], "caution": "Some of these results are doubtful; see the notes after them.", "values": {"host_band_gap_eV": 1.36, "stable_charges": [1, 0], "transition_levels": [{"charges": "+1/0", "above_valence_band_eV": null, "below_conduction_band_eV": null}]}, "structure": {"cell": {"a": 4.773, "c": 8.145}, "sites": [["Ba", "1a", 0, 0, 0], ["Mg", "2d", "1/3", "2/3", 0.3764], ["Sb", "2d", "1/3", "2/3", 0.7316]], "relaxed_in": "r²SCAN+rVV10", "starting_structure": "a measured one from the Crystallography Open Database"}, "ground_state": {"method": "r²SCAN+rVV10", "program": "our DFT code", "energy_above_hull_meV_per_atom": 0, "magnetic_order": "none"}, "notes_on_the_results": {"notes": ["VASP then ran HSE06 on two of the defect's structures and on the perfect cell, with the atoms held. Those are the states that were stable in r²SCAN or might become so, with any other spin that lay lowest in PBEsol but that neither of the two could hold, and the hybrid hasn't tested any other charge. The valence-band top is the perfect cell's highest level, moved by r²SCAN's step from its k-point to the true top, and the gap of 1.4 eV is HSE06's by our DFT code. These values leave out spin–orbit coupling, which narrows the ground state's gap by 0.21 eV.", "A carrier is widely spread in the hybrid. In so small a cell its exchange with itself and the size correction then make its level too deep, so that isn't settled.", "As the Fermi level rises through the gap, the defect's charge goes from +1 to 0. (+1/0) isn't settled, and came out 1.33 eV above the valence-band top and 0.03 eV below the conduction-band bottom. No negative state was found to be stable in the gap.", "Counting from the valence-band top, the study from r²SCAN+rVV10's energies, in the same gap, has (+1/0) shallow, about 0.023 eV from the conduction-band bottom by a hydrogen-like model.", "At a charge of +1, it has 6 Sb at 3.38 Å and 6 Mg at 4.12 Å, where Ba had 6 Sb at 3.52 Å and 6 Mg at 4.12 Å. At a charge of 0, with one unpaired electron and 35% of the atoms' spin on one La, it has 6 Sb at 3.40 Å and 6 Mg at 4.11 Å, where Ba had 6 Sb at 3.52 Å and 6 Mg at 4.12 Å.", "At a charge of 0 a carrier has a wide orbital, which in so small a cell gains up to 0.08 eV too much by exchange with itself, so it may be bound that much less.", "Where La has a partly filled d or f shell, its levels are less sure, since its structures and spins come from semilocal functionals, and a hybrid too can misplace such a shell. At a charge of −1 the extra electrons spread widely from each of the search's usual starting structures that settled in PBEsol, whose conduction band lies too low. So four distorted starting structures were relaxed again at a k-point where that band lies 0.23 eV higher. None gave a settled structure with those electrons localised in the gap. A DX centre isn't ruled out.", "The remaining notes are on the crystal's structure and ground state.", "Learned potentials relaxed some other structures of this formula and put them higher, and DFT didn't calculate them, so one may still be lower."], "on_the_method": {"known_error": "Twenty donors' levels were 0.13 eV from measured ones on average, but the eight deeper than 0.1 eV were 0.3 off and the worst 1.2."}}, "run_times": {"this_property": ["Our DFT code, r²SCAN single point, 2 runs (5 atoms): 6 s (75 k-points) and 9 s (288 k-points) on 4 vCPUs.", "Our DFT code, r²SCAN single point with band energies, 3 runs (5 atoms, 75 k-points): from 7 s (bands at 18 k-points) to 12 s (bands at 68 k-points) on 4 vCPUs (AMD EPYC), summing to 30 s.", "Our DFT code, HSE06 single point with band energies (5 atoms, 144 k-points, bands at 2 k-points): 50 s on 16 vCPUs (AMD EPYC).", "Our DFT code, r²SCAN single point with band energies (5 atoms, 144 k-points, bands at 4 k-points): 7 s on 4 vCPUs (AMD EPYC).", "Our DFT code, r²SCAN DFPT Γ-point phonons, permittivity and Born charges with their ground state (5 atoms, 144 k-points, 405-point k-mesh for the density and further k-points of its own for the field's response): 33 s on 16 vCPUs (AMD EPYC).", "pydefect, finite-size charge corrections, 10 runs: 2 to 3 s each on 4 vCPUs (AMD EPYC), summing to 25 s.", "Its runs, timed or not, include those on the perfect crystal, and the semilocal search for the defect's structures."]}}